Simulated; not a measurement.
{"formula": "KCm2F8", "space_group": "C2/m", "property": "relaxed structure and formation energy", "method": {"name": "r²SCAN", "program": "dft", "known_error": "On compounds of Pa to Cm in our tests, with or without rVV10, it missed over 50 measured formation enthalpies by 0.07 to 0.08 eV per atom and 147 volumes by 2.2% on average."}, "notes": ["DFT took every step of the relaxation. No distortion of lower symmetry was looked for, except any that an order of spins or orbitals brings, so the crystal may be unstable against one.", "The values with spin–orbit coupling rest on a further run, with no atom moved and the spins started along c. All the others leave it out. With Pa to Cm we haven't tested the coupling's effect on the formation energy against measurement, and it can differ much between functionals and between programs.", "The hull is built from a list of measured and predicted phases of these elements, in the same method. Most of those were relaxed by a learned potential and then loosely by DFT, which in a few left the potential's cell as it was.", "In our tests the cohesive energies of Th to Cm missed by up to 1 eV per atom.", "The density takes Cm's mass number as 247.", "The states at the Fermi level are averaged over about 0.1 eV.", "A label such as F1 counts that element's sites, in the structure's order.", "The formation energy is relative to bcc K, antiferromagnetic distorted double hcp Cm and F₂ molecules.", "Our list of phases has no other structure of this formula, so none was compared.", "Nearly all the compounds of Cm from which the hull is built are copies of like elements' compounds, so a missing competing phase is likelier than usual.", "A partly filled 5f shell has several states in r²SCAN, and a calculation can end in one that is up to 0.1 eV per atom above the lowest, with another gap and another ranking of the magnetic orders.", "The moments on curium are the spins alone, without the orbital moment, which opposes the spin and is usually as large or larger. The real moments on curium, and their order, may be quite different, or they may vanish.", "Curium has no stable isotope, so this crystal is radioactive.", "r²SCAN can choose the wrong magnetic order in a metal."], "caution": "Some of these results are doubtful; see the notes after them.", "values": {"formation_energy_eV_per_atom": -3.743, "energy_above_hull_meV_per_atom": 0, "cohesive_energy_eV_per_atom": 5.15, "band_gap_eV": 0.0, "states_at_fermi_level_per_eV_per_atom": 0.63, "unenhanced_sommerfeld_coefficient_mJ_per_K2_per_mol_of_atoms": 1.5, "density_g_per_cm3": 6.94, "volume_Å3_per_atom": 14.91, "magnetic_order": "ferromagnetic", "kind_of_order_is_decided_in_this_method": false, "net_moment_μB_per_formula_unit": 13.0, "formation_energy_with_spin_orbit_eV_per_atom": -3.768, "band_gap_with_spin_orbit_eV": 0.0, "states_at_fermi_level_with_spin_orbit_per_eV_per_atom": 0.75, "dimensions_of_bonding": 3, "is_polar": false, "nearest_neighbours_Å": {"Cm–F": 2.28, "K–F": 2.79}, "neighbours": {"K": "12 F at 2.79 to 3.06 Å [KF₁₂ cuboctahedron]", "Cm": "8 F at 2.28 to 2.34 Å", "F1": "2 Cm at 2.28 Å (147° apart) and 1 K at 2.82 Å", "F2": "2 Cm at 2.30 Å (111° apart) and 1 K at 2.79 Å", "F3": "2 Cm at 2.29 and 2.34 Å (114° apart) and 2 K at 2.92 and 3.06 Å"}, "shortest_distances_of_other_pairs_Å": {"Cm–Cm": 3.8}, "lowest_mixture_of_other_formulas": [{"formula": "KCm2F9", "space_group": "Pnma", "share_of_atoms": 0.364, "formation_energy_eV_per_atom": -3.43, "structure_is_by_analogy": true}, {"formula": "CmF3", "space_group": "Pnma", "share_of_atoms": 0.364, "formation_energy_eV_per_atom": -4.27, "structure_is_by_analogy": true}, {"formula": "K2CmF6", "space_group": "Immm", "share_of_atoms": 0.273, "formation_energy_eV_per_atom": -3.376, "structure_is_by_analogy": true}], "energy_above_that_mixture_meV_per_atom": -22}, "structure": {"cell": {"a": 7.077, "b": 10.727, "c": 4.377, "beta": 99.32}, "sites": [["K", "2a", 0, 0, 0], ["Cm", "4h", 0, 0.3231, 0.5], ["F", "4g", 0, 0.2627, 0], ["F", "4i", 0.3915, 0, 0.2311], ["F", "8j", 0.1907, 0.1444, 0.5719]], "relaxed_in": "r²SCAN", "before_relaxation": {"source": "a guess, made by putting other elements into another crystal's structure, with its cell estimated from like compounds, by learned potentials and a fit to DFT's volumes", "space_group": "C2/m", "cell": {"a": 7.012, "b": 10.779, "c": 4.373, "beta": 98.69}, "sites": [["K", "2a", 0, 0, 0], ["Cm", "4h", 0, 0.3233, 0.5], ["F", "4g", 0, 0.2614, 0], ["F", "4i", 0.3902, 0, 0.2337], ["F", "8j", 0.1891, 0.1444, 0.579]]}}, "notes_on_the_results": {"notes": ["Through its 8 F, Cm shares edges with 3 Cm, and corners with 2 Cm. That count leaves out K.", "The relaxed crystal is itself among the listed phases, one built by analogy with a form of KPu₂F₈.", "The magnetic order is undecided, since the lowest states are too close to rank with confidence.", "Its Fermi level lies about 0.2 eV below a gap of about 3.8 eV, with 1 hole between them for every 11 atoms. r²SCAN puts the filled 5f levels of curium too high and the empty ones too low, which can close a gap, and then makes its magnetic order unreliable. Such salts are usually insulators, so the real crystal may well have a gap."]}, "run_times": {"relaxation_and_ground_state": ["r²SCAN single point, 3 runs (11 atoms, spin-polarised): from 37 s (128 k-points, light settings) to 53 s (72 k-points) on 4 vCPUs (Intel Xeon), summing to 2.2 min.", "r²SCAN single point, 15 runs (spin-polarised): from 11 s (22 atoms, 4×4×4 k-mesh, light settings) to 2.1 min (44 atoms, 144 k-points) on 16 vCPUs (Intel Xeon), summing to 8.7 min.", "r²SCAN relaxation, 2 runs (spin-polarised): 2.1 min (11 atoms, 288 k-points, 7 steps) and 7.7 min (44 atoms, 75 k-points, 5 steps) on 16 vCPUs (Intel Xeon).", "r²SCAN single point with band energies, 2 runs (11 atoms, 576 k-points, spin-polarised): 38 s (bands at 41 k-points) and 90 s (bands at 394 k-points) on 16 vCPUs (Intel Xeon).", "r²SCAN single point with density of states (11 atoms, 128 k-points, 1,024-point k-mesh for the density of states, spin-polarised): 26 s on 16 vCPUs (Intel Xeon).", "r²SCAN+SOC single point with density of states (11 atoms, 128 k-points, 1,024-point k-mesh for the density of states): 3.1 min on 16 vCPUs (Intel Xeon).", "Together these used 6.6 vCPU-hours."]}}